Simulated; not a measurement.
{"formula": "Cs2MoCl6", "space_group": "Fm-3m", "property": "Bader charges", "method": {"name": "r²SCAN+U+rVV10 (U = 2.7 eV on Mo), with Bader's analysis of the density", "program": "our DFT code", "known_error": "In our tests on over 100 crystals, our DFT code's and VASP's mean charges of an element differed by 0.01 e in the median, and by about 0.3 e at most, in perchlorates, where our DFT code's match a calculation with all the electrons."}, "notes": ["A Bader charge is not an oxidation state: in a salt it's usually smaller, and in an alloy it also counts how the atoms share the space.", "Our own script averages the atoms' charges, and gives any maximum of the density on a bond between two like atoms of a non-metal or metalloid to those atoms.", "The remaining notes are on the crystal's structure and ground state.", "r²SCAN+U+rVV10 can choose the wrong magnetic order, or give one to a crystal that really has none."], "caution": "The crystal's structure or ground state is in some doubt; see the notes after the results.", "structure": {"cell": {"a": 10.196}, "sites": [["Cs", "8c", 0.25, 0.25, 0.25], ["Mo", "4a", 0, 0, 0], ["Cl", "24e", 0.2356, 0, 0]], "relaxed_in": "r²SCAN+U+rVV10 (U = 2.7 eV on Mo)", "starting_structure": "a measured one from the Crystallography Open Database"}, "values": {"mean_charges_e": {"Cs": 0.88, "Mo": 2.0, "Cl": -0.63}, "mean_basin_volumes_Å3": {"Cs": 35.1, "Mo": 12.3, "Cl": 30.2}}, "ground_state": {"method": "r²SCAN+U+rVV10", "program": "our DFT code", "energy_above_hull_meV_per_atom": 0, "magnetic_order": "ferromagnetic", "kind_of_order_is_decided_in_this_method": false}, "notes_on_the_results": {"notes": ["The remaining notes are on the crystal's structure and ground state.", "The magnetic order is undecided, since the lowest states are too close to rank with confidence. The spins lie 7.2 Å or more apart and hardly couple, so they would be paramagnetic at all but the lowest temperatures.", "The gap depends on the order: in r²SCAN+U+rVV10 and on the same k-points, another state, with opposed spins and no net moment, has a gap that is 0.14 eV wider.", "The gap in r²SCAN+U+rVV10 may be too narrow, but a U on Mo or W can also open a gap in a crystal that is really a metal."]}, "run_times": {"this_property": ["Our DFT code, r²SCAN+U+rVV10 single point with Bader charges (9 atoms, 6×6×6 k-mesh, spin-polarised): 15 s on 16 vCPUs (AMD EPYC)."]}}